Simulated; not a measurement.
{"formula": "Sc5Ni4Al", "space_group": "P4/mmm", "property": "plasma frequency and Fermi velocity", "method": {"name": "r²SCAN", "program": "The DFT code and BoltzTraP2 26.3.1", "known_error": "In our tests on 28 metals, its plasma frequencies missed the measured ones by 13% in the median and were mostly too high, most of all in the magnets Fe and FeSn, at 1.7 and 2.6 times the measured."}, "notes": ["BoltzTraP2 interpolated the bands from 330 irreducible k-points. The sums over the Fermi surface are at 300 K, without spin–orbit coupling. The plasma frequency is Drude's, unscreened. All electrons are taken to have one mean free path λ, which isn't calculated. Correlations that make electrons heavier are left out."], "values": {"plasma_frequency_eV": 5.03, "rms_fermi_velocity_1e5_m_per_s": 5.06, "resistivity_times_mean_free_path_1e-16_ohm_m2": 10.2, "lowest_plasma_frequency_eV": 4.32, "highest_plasma_frequency_eV": 5.35, "resistivity_times_mean_free_path_along_best_axis_1e-16_ohm_m2": 8.99, "resistivity_times_mean_free_path_along_worst_axis_1e-16_ohm_m2": 14.1}, "structure": {"cell": {"a": 3.161, "c": 16.364}, "sites": [["Sc", "1a", 0, 0, 0], ["Sc", "2g", 0, 0, 0.1923], ["Sc", "2g", 0, 0, 0.3827], ["Ni", "2h", 0.5, 0.5, 0.0963], ["Ni", "2h", 0.5, 0.5, 0.2906], ["Al", "1d", 0.5, 0.5, 0.5]], "relaxed_in": "r²SCAN", "starting_structure": "a calculated one from the Alexandria database"}, "ground_state": {"method": "r²SCAN", "program": "dft", "energy_above_hull_meV_per_atom": 22, "magnetic_order": "none"}, "notes_on_the_results": {"notes": ["The plasma frequency is 5.35 eV in the ab plane and 4.32 along c, with a root mean square of 5.03. On their own k-mesh, these sums have 0.62 states per eV and atom at the Fermi level.", "The resistivity times λ is 8.99 × 10⁻¹⁶ Ω m² in the ab plane and 14.1 along c, with a harmonic mean of 10.2."]}, "run_times": {"this_property": ["r²SCAN single point with band energies (10 atoms, 324 k-points, bands at 63 k-points): 20 s on 4 vCPUs (AMD EPYC).", "r²SCAN single point with band energies, 4 runs (10 atoms, 324 k-points): from 11 s (bands at 144 k-points) to 17 s (bands at 320 k-points) on 16 vCPUs (AMD EPYC), summing to 53 s.", "BoltzTraP2, band interpolation and Boltzmann transport, 3 runs (10 atoms, 9 bands): from 5 s (63 irreducible k-points) to 8 s (330 irreducible k-points) on 4 vCPUs (AMD EPYC), summing to 19 s.", "Together these used 17 vCPU-minutes."]}}